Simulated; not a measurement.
{"formula": "La2Pt6GeB", "space_group": "I4mm", "property": "relaxed structure and formation energy", "method": {"name": "r²SCAN", "program": "our DFT code", "known_error": "On alloys and other crystals with few anions or none in our tests, it missed measured formation enthalpies by 0.05 eV per atom and volumes by 1.5% on average. Its competing phases and elements may have used any of our builds. Put on one zero, their energies agreed within 0.13 meV per atom in nine of ten, but about one magnetic run in fifty ended in another state."}, "notes": ["A learned potential took the relaxation's first steps, and DFT finished it. No distortion of lower symmetry was looked for, except any that an order of spins or orbitals brings, so the crystal may be unstable against one.", "The values with spin–orbit coupling rest on a further run, with no atom moved. All the others leave it out. In our tests on six compounds, our DFT code and VASP differed by 0.01 eV per atom on average in the coupling's effect on the formation energy.", "The hull is built from a list of measured and predicted phases of these elements, in the same method. Most of those were relaxed by a learned potential and then loosely by DFT, which in a few left the potential's cell as it was.", "In our tests the cohesive energies of 22 transition metals missed by 0.4 eV per atom on average, and a compound carries its elements' errors in proportion.", "The states at the Fermi level are averaged over about 0.1 eV.", "A label such as Pt1 counts that element's sites, in the structure's order.", "Our list of phases has no other structure of this formula, so none was compared."], "structure": {"cell": {"a": 5.83, "c": 10.733}, "sites": [["La", "4b", 0, 0.5, 0], ["Pt", "2a", 0, 0, 0.0531], ["Pt", "2a", 0, 0, 0.5735], ["Pt", "8c", 0.2385, 0.2385, 0.7512], ["Ge", "2a", 0, 0, 0.3548], ["B", "2a", 0, 0, 0.8546]], "relaxed_in": "r²SCAN", "before_relaxation": {"source": "a calculated one from the Alexandria database", "space_group": "I4mm", "cell": {"a": 5.861, "c": 10.825}, "sites": [["La", "4b", 0, 0.5, 0], ["Pt", "2a", 0, 0, 0.0505], ["Pt", "2a", 0, 0, 0.5737], ["Pt", "8c", 0.2388, 0.2388, 0.7507], ["Ge", "2a", 0, 0, 0.3558], ["B", "2a", 0, 0, 0.8526]]}}, "values": {"formation_energy_eV_per_atom": -0.961, "energy_above_hull_meV_per_atom": 37, "cohesive_energy_eV_per_atom": 6.16, "band_gap_eV": 0.0, "states_at_fermi_level_per_eV_per_atom": 0.42, "unenhanced_sommerfeld_coefficient_mJ_per_K2_per_mol_of_atoms": 0.98, "density_g_per_cm3": 13.94, "volume_Å3_per_atom": 18.24, "magnetic_order": "none", "formation_energy_with_spin_orbit_eV_per_atom": -0.922, "band_gap_with_spin_orbit_eV": 0.0, "states_at_fermi_level_with_spin_orbit_per_eV_per_atom": 0.4, "dimensions_of_bonding": 3, "is_polar": true, "nearest_neighbours_Å": {"Pt–B": 2.13, "Pt–Ge": 2.35, "La–Pt": 2.97}, "neighbours": {"La": "12 Pt at 2.97 to 3.39 Å, 2 Ge at 3.31 Å and 2 B at 3.31 Å", "Pt1": "1 B at 2.13 Å and 4 La at 2.97 Å", "Pt2": "1 Ge at 2.35 Å, 4 Pt at 2.74 Å, 1 B at 3.02 Å and 4 La at 3.02 Å", "Pt3": "1 B at 2.26 Å, 1 Ge at 2.43 Å (B–Pt–Ge 123°), 6 Pt at 2.74 to 3.05 Å and 4 La (2 at 3.37 and 2 at 3.39 Å)", "Ge": "5 Pt (1 at 2.35 and 4 at 2.43 Å) and 4 La at 3.31 Å [1 more Pt at 3.24 Å]", "B": "5 Pt (1 at 2.13 and 4 at 2.26 Å) and 4 La at 3.31 Å"}, "lowest_mixture_of_other_formulas": [{"formula": "LaPt3B", "space_group": "P4mm", "share_of_atoms": 0.5, "formation_energy_eV_per_atom": -0.98, "structure_is_by_analogy": true}, {"formula": "LaPt3Ge", "space_group": "P4mm", "share_of_atoms": 0.5, "formation_energy_eV_per_atom": -1.016, "structure_is_by_analogy": true}], "energy_above_that_mixture_meV_per_atom": 37}, "notes_on_the_results": {"notes": ["The formation energy is relative to double hcp La, fcc Pt, diamond Ge and α-rhombohedral B.", "No lower state came from starting with parallel spins."]}, "run_times": {"relaxation_and_ground_state": ["The learned potential PET-MAD, first guess at the structure, which DFT may not use (10 atoms): 18 s on 4 vCPUs (AMD EPYC).", "Our DFT code, r²SCAN single point, 5 runs (10 atoms): from 12 s (75 k-points, spin-polarised) to 25 s (200 k-points, spin-polarised, light settings) on 4 vCPUs (AMD EPYC), summing to 95 s.", "Our DFT code, r²SCAN relaxation (10 atoms, 200 k-points, 5 steps): 24 s on 4 vCPUs (AMD EPYC).", "Our DFT code, r²SCAN single point with band energies (10 atoms, 245 k-points, bands at 114 k-points): 14 s on 16 vCPUs (AMD EPYC).", "Our DFT code, r²SCAN single point with density of states (10 atoms, 5×5×5 k-mesh, 10×10×10 k-mesh for the density of states): 28 s on 4 vCPUs (AMD EPYC).", "Our DFT code, r²SCAN+SOC single point with density of states (10 atoms, 5×5×5 k-mesh, 10×10×10 k-mesh for the density of states): 27 s on 16 vCPUs (AMD EPYC).", "Together these used 22 vCPU-minutes."]}}